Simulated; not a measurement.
{"formula": "La4Pd12Si", "space_group": "Im-3m", "property": "electric field gradients and quadrupole couplings", "method": {"name": "r²SCAN", "program": "our DFT code", "known_error": "In our tests on 74 crystals, 83 quadrupole couplings of various elements lay typically 10% from the measured ones, and within 25% four times in five, though small ones can be far off."}, "notes": ["The gradients are for atoms at rest. Vzz is the tensor's principal value of largest size. A coupling is the size of eQVzz/h, for the isotope's tabulated quadrupole moment Q (Stone, IAEA, INDC(NDS)-0833, 2021). A site's number counts its element's sites in the structure's order."], "caution": "Some of these results are doubtful; see the notes after them.", "structure": {"cell": {"a": 8.574}, "sites": [["La", "8c", 0.25, 0.25, 0.25], ["Pd", "12d", 0.25, 0, 0.5], ["Pd", "12e", 0.2814, 0, 0], ["Si", "2a", 0, 0, 0]], "relaxed_in": "r²SCAN", "starting_structure": "a guess, made by putting other elements into another crystal's structure, and relaxing or resizing it with learned potentials"}, "values": {"sites": {"La": {"Vzz_1e21_V_per_m2": -4.62, "asymmetry": 0.0, "Vzz_axis": "along ⟨111⟩", "isotope": "139La", "quadrupole_coupling_size_MHz": 23.0, "highest_NQR_line_MHz": 4.93}, "Pd1": {"Vzz_1e21_V_per_m2": -10.8, "asymmetry": 0.0, "isotope": "105Pd", "quadrupole_coupling_size_MHz": 172, "highest_NQR_line_MHz": 51.7}, "Pd2": {"Vzz_1e21_V_per_m2": -8.51, "asymmetry": 0.0, "isotope": "105Pd", "quadrupole_coupling_size_MHz": 136, "highest_NQR_line_MHz": 40.7}, "Si": {"Vzz_1e21_V_per_m2": 0.0}}}, "ground_state": {"method": "r²SCAN", "program": "our DFT code", "energy_above_hull_meV_per_atom": 0, "magnetic_order": "none"}, "notes_on_the_results": {"notes": ["Among the atoms of La, Vzz lies along 4 different directions.", "The gradient at Pd1 and Pd2 is what is left of large parts that cancel. In our repeats of gradients over 0.3 × 10²¹ V/m² that passed our other checks, our DFT code's and VASP's sizes differed by over a quarter at 3 of 36 sites of Pd and 12 of 55 of Pt.", "At Pd1 and Pd2, a coarser mesh of k-points may change the gradient by up to a quarter, or by 0.04 × 10²¹ V/m² where it is small."]}, "run_times": {"this_property": ["Our DFT code, r²SCAN single point with electric field gradients (17 atoms, 9×9×9 k-mesh): 14 s on 16 vCPUs (Intel Xeon).", "Our DFT code, r²SCAN single point with electric field gradients (17 atoms, 7×7×7 k-mesh): 29 s on 4 vCPUs (Intel Xeon).", "Together these used 5.7 vCPU-minutes."]}}